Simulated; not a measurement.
{"formula": "Rb3TeO4F", "space_group": "P-43m", "property": "spin–orbit splittings at the band edges", "method": {"name": "r²SCAN with spin–orbit coupling", "program": "dft", "known_error": "In our tests on 11 semiconductors with no atom heavier than tellurium, r²SCAN's split-off energies were typically 5% under the measured ones (in Carrier and Wei, arXiv:cond-mat/0403409), while its gaps are usually too narrow, and its spin splittings have had only one test against measurement (Sakano et al., arXiv:1205.3005)."}, "notes": ["The bands, and so the gap, were made self-consistent with spin–orbit coupling, with no atom moved.", "The remaining notes are on the crystal's structure and ground state.", "The gap in r²SCAN is typically 20 to 30% too narrow, by our tests."], "structure": {"cell": {"a": 5.896}, "sites": [["Rb", "3c", 0, 0.5, 0.5], ["Te", "1a", 0, 0, 0], ["O", "4e", 0.1783, 0.1783, 0.1783], ["F", "1b", 0.5, 0.5, 0.5]], "relaxed_in": "r²SCAN", "starting_structure": "a calculated one, made by putting other elements into a structure from the Materials Project or the Crystallography Open Database and relaxing it with the learned potential PET-OMat"}, "values": {"r²SCAN_gap_without_the_coupling_eV": 3.72, "r²SCAN_gap_with_the_coupling_eV": 3.71, "valence_top_at": "Γ", "conduction_bottom_at": "Γ", "valence_spin_splitting_meV": 0, "conduction_spin_splitting_meV": 0, "conduction_spin_splitting_coefficient_α_eV_Å": "under 0.05"}, "ground_state": {"method": "r²SCAN", "program": "dft", "energy_above_hull_meV_per_atom": 18, "magnetic_order": "none"}, "notes_on_the_results": {"notes": ["Without the coupling, the valence edge at Γ is a threefold level. With it, the second pair of levels there lies under 1 meV lower than the first, and the third 50 meV lower. The closest fit to one threefold level has a split-off energy of 50 meV. That doesn't count as a value, since without the coupling another level lies only 154 meV beyond it, and may be among those pairs.", "Without the coupling, the conduction edge isn't a threefold level that lies clear of the other bands, so it gets no split-off energy.", "Spins at the valence edge: the band's two branches lie within 1 meV of each other. At Γ the level is fourfold, or nearly, so no one linear coefficient describes it.", "Spins at the conduction edge: the band's two branches lie within 1 meV of each other. Near Γ they have no splitting that is linear in k, or one with a coefficient under 0.05 eV Å."]}, "run_times": {"this_property": ["r²SCAN+SOC single point with band energies (9 atoms, 54 k-points, with a search for the band edges over many further k-points): 10 s on 16 vCPUs (AMD EPYC)."]}}